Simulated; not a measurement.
{"property": "formation energy and charge levels of a defect in a 2D semiconductor or insulator", "host": "monolayer ZrS₂ (1T)", "formula": "ZrS2", "defect": "an adatom of Pt", "symbol": "Pt_ad", "series": ["Adatoms on monolayer ZrS₂, with what is put in changing", "Monolayers with Pt as an adatom, with the host changing"], "method": "Plane-wave PAW DFT in our DFT code, on a free-standing monolayer that repeats only in its plane, with no symmetry and no vibrations. r²SCAN+rVV10 made 110 rough relaxations in a cell of 36 sites at one k-point, from different sites, remade bonds, random moves and net spins, and from the lowest neutral shapes among 120 relaxations in the learned potential PET-MAD and in another. r²SCAN+rVV10 relaxed the lowest few at each charge in the main cell of 108 sites at Γ, and HSE06, which has no dispersion here, relaxed the lowest few of those, and each charge's shape at the next. r²SCAN+rVV10 also tried HSE06's lowest. rev-vdW-DF2 relaxed only r²SCAN+rVV10's lowest, or failing that HSE06's. Each of these three functionals has its own lattice, which is held. Forces were brought under 0.025 eV/Å. The charges from −2 to +2 were tried. The screened hybrid is a single point on HSE06's structure. It is r²SCAN with a share of exact exchange that follows the sheet's calculated screening, from 9% at short range to 100% at long range. Spin–orbit coupling is only in the values that name it, which are single points with any moment along the normal. Each listed charge's lowest state in the main cell was tested by our DFT code's search for lower electronic states. A charged cell is corrected to a lone defect by our own form of the dielectric-slab correction (after Komsa and others, Phys. Rev. X 4, 031044), with r²SCAN+rVV10's static polarisabilities and the far atoms' potentials.", "lab_check_and_known_error": "This kind missed its lab check for levels, sites and ionisation energies, and passed it for the type of doping. The levels were measured by tunnelling in Mo and W dichalcogenides on substrates, while these sheets are free, and are themselves uncertain by 0.1 to 0.35 eV. With spin–orbit shifts added, HSE06's one-electron levels missed 21 measured depths by 0.30 eV on average (14% of the gap, against a mark of 10%), mostly by being shallower, and ordered 87% of clearly different pairs rightly. Its charge transition levels missed 12 by 0.29 eV (15%), the screened hybrid's by 0.27 (14%), and both ordered only 55% rightly. HSE06 had the measured type of doping in 24 of 26 cases, and the site, shape or spin in 10 of 14, some of them measured on thicker crystals, and two hosts' ionisation energies missed by 3% on average. Before doubtful measurements were set aside those were 25 of 29, 10 of 15 and, for three hosts, 6%. No formation energy was checked against a measurement. In r²SCAN+rVV10, and mostly in Mo and W dichalcogenides, a cell about twice as large moved formation energies and levels by 0.02 eV on average (under 1% of the mean energy or gap), though a shallow carrier's can move by 0.2. In that functional VASP repeated 49 formation energies to 0.02 eV on average (0.7% of their mean size), and 99 levels to under 0.01 eV (0.3% of the gap). In 59 cases from across this kind, a search with three times the starts found an HSE06 state that was over 0.1 eV lower (4% of a typical gap) at 10 of 195 charges, by up to 0.85 eV, though at none in a Mo or W dichalcogenide.", "definitions": "A defect counts as named while its guests stay near their sites and no other atom leaves its own by most of a bond. Other defects of the same atoms, such as swaps, weren't searched in full. Charge transition levels are thermodynamic, between the lowest shapes and spins found at each charge, and include the weakly screened energy of charging a sheet in vacuum. Of the band gaps, only the screened hybrid's and G₀W₀'s have that energy too, so a level just beyond another method's edge (a negative depth) can be inside a free sheet's gap. The screened hybrid's depths can be a few tenths of an eV too large, as its gap is mostly wider than G₀W₀'s and lacks spin–orbit coupling. A substrate or a dielectric would narrow the gap, and make donors and acceptors shallower. A carrier spreads over the cell if its mean weight on the outer half of the atoms is over 60% of that on all. A charge that is only such a carrier isn't counted, and a method that doesn't hold a charge has no value for its levels. A defect that is positive at mid-gap acts as a donor, and one that is negative as an acceptor, while a neutral one may still be a deep trap. There two charges are given where a level lies within 0.1 eV, and a neutral defect's spread carrier counts as given up. The screening length is 2π times the in-plane polarisability. One-electron levels are Kohn–Sham eigenvalues above that method's valence band, aligned by the far atoms with no charge correction. They're among the ten bands on either side of the last filled one, less those that spread over the cell. Without spin or spin–orbit coupling each holds two electrons. HSE06's solid reservoirs have r²SCAN+rVV10's cells, which are scaled to its own minimum unless they hold layers, chains or molecules. In a limit that is rich in one of the host's elements, the monolayer sets the other's, and no further compound is considered. A method in which the monolayer is unstable against its elements has no such limits. Heights count from the bent sheet, and nearest atoms are in Å from the defect's middle, with z along the normal. Moments are Hirshfeld's. A small v is a vacancy.", "notes": ["HSE06 suits metals poorly, so its formation energies that rest on metallic Pt are less sure, though the levels don't rest on that. In HSE06, r²SCAN+rVV10 and rev-vdW-DF2 that metal has a cohesion of about 4.9, 6.1 and 5.9 eV an atom."], "host_values": {"lattice_constants_Å": {"HSE06": [3.678], "r²SCAN+rVV10": [3.678], "rev-vdW-DF2": [3.664]}, "bonds_in_HSE06_Å": {"Zr–S": [2.56]}, "band_gap_eV": {"HSE06": 2.05, "screened hybrid": 2.86, "r²SCAN+rVV10": 1.54, "rev-vdW-DF2": 1.14, "r²SCAN+rVV10 with spin–orbit coupling": 1.49, "G₀W₀ from r²SCAN, on HSE06's structure": 2.77}, "valence_band_from_the_vacuum_eV": {"HSE06": -7.11, "screened hybrid": -7.51, "r²SCAN+rVV10": -6.8, "rev-vdW-DF2": -6.59, "r²SCAN+rVV10 with spin–orbit coupling": -6.76}, "static_screening_length_in_r²SCAN+rVV10_Å": 122.3, "carriers_trapped_by_the_perfect_sheet": {"about": "In the same cells and methods, the sheet with no defect was searched for a pair of holes or of electrons that traps itself, from joined atoms and broken bonds, and in HSE06 for a single carrier, from a few distortions. A positive depth means that they are lower trapped than in the band, and a negative one that the state is metastable. No barrier to trapping was calculated, and none of this was checked against a measurement.", "states": [{"carriers": "two holes", "structure_in_HSE06": "Of the host's atoms, these have drawn together: S–S from 3.68 to 2.08 Å. Of the host's atoms, these have drawn apart: S–Zr from 2.56 to 3.67 Å (×2). The sheet bends by 0.3 Å across the cell.", "transition": "(+2/0)", "above_the_valence_band_eV": {"HSE06": -0.04, "screened hybrid": 0.24, "r²SCAN+rVV10": -0.44}}]}, "formation_energy_eV_per_formula_unit": {"HSE06": -5.29, "r²SCAN+rVV10": -5.19, "rev-vdW-DF2": -4.7}}, "formation_energy_when_neutral_eV": {"from fcc Pt": {"HSE06": 0.67, "r²SCAN+rVV10": 1.13, "rev-vdW-DF2": 0.95}}, "energy_released_as_the_free_neutral_atom_joins_the_sheet_eV": {"HSE06": 4.18, "r²SCAN+rVV10": 4.98, "rev-vdW-DF2": 4.96}, "charge_with_the_Fermi_level_at_mid_gap": {"HSE06": "0", "screened hybrid": "0", "r²SCAN+rVV10": "0", "rev-vdW-DF2": "0"}, "charges_stable_within_the_gap": {"HSE06": [2, 0], "screened hybrid": [2, 0, -1]}, "charge_transition_levels": [{"transition": "(+2/+1)", "caution": "Some of these results are doubtful; see the notes after them.", "from_the_vacuum_eV": {"HSE06": -6.61, "screened hybrid": -6.75, "r²SCAN+rVV10": -6.79, "rev-vdW-DF2": -6.88, "r²SCAN+rVV10 with spin–orbit coupling": -6.78}, "above_the_valence_band_eV": {"HSE06": 0.5, "screened hybrid": 0.76, "r²SCAN+rVV10": 0.01, "rev-vdW-DF2": -0.29, "r²SCAN+rVV10 with spin–orbit coupling": -0.02}, "below_the_conduction_band_eV": {"HSE06": 1.56, "screened hybrid": 2.1, "r²SCAN+rVV10": 1.53, "rev-vdW-DF2": 1.42, "r²SCAN+rVV10 with spin–orbit coupling": 1.52}, "notes_on_the_results": {"caution": ["At the charge +2 the adatom has sunk in and pushed the atom under it towards the other face, nearly as a split interstitial, so this level may join two forms. In HSE06 the charge +1 is never the lowest (negative U)."]}}, {"transition": "(+1/0)", "from_the_vacuum_eV": {"HSE06": -6.76, "screened hybrid": -6.76, "r²SCAN+rVV10": -6.66, "rev-vdW-DF2": -6.6, "r²SCAN+rVV10 with spin–orbit coupling": -6.63}, "above_the_valence_band_eV": {"HSE06": 0.35, "screened hybrid": 0.75, "r²SCAN+rVV10": 0.14, "rev-vdW-DF2": 0.0, "r²SCAN+rVV10 with spin–orbit coupling": 0.13}, "below_the_conduction_band_eV": {"HSE06": 1.7, "screened hybrid": 2.11, "r²SCAN+rVV10": 1.39, "rev-vdW-DF2": 1.14, "r²SCAN+rVV10 with spin–orbit coupling": 1.37}, "notes_on_the_results": {"caution": ["In HSE06 the charge +1 is never the lowest (negative U)."]}}, {"transition": "(0/-1)", "from_the_vacuum_eV": {"HSE06": -4.99, "screened hybrid": -5.0}, "above_the_valence_band_eV": {"HSE06": 2.12, "screened hybrid": 2.51}, "below_the_conduction_band_eV": {"HSE06": -0.07, "screened hybrid": 0.35}}, {"transition": "(-1/-2)", "from_the_vacuum_eV": {"HSE06": -4.6, "screened hybrid": -4.61}, "above_the_valence_band_eV": {"HSE06": 2.51, "screened hybrid": 2.9}, "below_the_conduction_band_eV": {"HSE06": -0.45, "screened hybrid": -0.04}}, {"transition": "(+2/0)", "caution": "Some of these results are doubtful; see the notes after them.", "from_the_vacuum_eV": {"HSE06": -6.69, "screened hybrid": -6.75, "r²SCAN+rVV10": -6.72, "rev-vdW-DF2": -6.74, "r²SCAN+rVV10 with spin–orbit coupling": -6.71}, "above_the_valence_band_eV": {"HSE06": 0.42, "screened hybrid": 0.75, "r²SCAN+rVV10": 0.08, "rev-vdW-DF2": -0.14, "r²SCAN+rVV10 with spin–orbit coupling": 0.05}, "below_the_conduction_band_eV": {"HSE06": 1.63, "screened hybrid": 2.1, "r²SCAN+rVV10": 1.46, "rev-vdW-DF2": 1.28, "r²SCAN+rVV10 with spin–orbit coupling": 1.44}, "notes_on_the_results": {"caution": ["At the charge +2 the adatom has sunk in and pushed the atom under it towards the other face, nearly as a split interstitial, so this level may join two forms."]}}], "agreement_of_the_methods": "HSE06, r²SCAN+rVV10 and rev-vdW-DF2 agree on the sign of the formation energy from the elements, and span 0.46 eV, or 41% of the largest. HSE06, screened hybrid, r²SCAN+rVV10 and rev-vdW-DF2 agree on its charge at mid-gap. From the vacuum, the 4 functionals' (+2/+1) levels span 0.27 eV, or 13% of HSE06's gap. From the vacuum, the 4 functionals' (+1/0) levels span 0.16 eV, or 8% of HSE06's gap. From the vacuum, the 2 functionals' (0/-1) levels span 0.01 eV, or 0% of HSE06's gap. From the vacuum, the 2 functionals' (-1/-2) levels span 0.01 eV, or 0% of HSE06's gap. From the vacuum, the 4 functionals' (+2/0) levels span 0.06 eV, or 3% of HSE06's gap.", "states": [{"charge": 2, "method": "HSE06", "net_spin_μB": 0, "structure": "One S lies 0.42 Å outwards and 1.11 Å sideways from a site of S, with 1 Pt at 2.36 Å and 2 Zr at 2.58 Å. From it, that site's other neighbours are 1 Zr at 3.98 Å. One Pt lies 0.27 Å beyond the sheet's outer plane of atoms, in a hollow, with 4 S at 2.32 (×2), 2.36 and 2.46 Å and 3 Zr at 2.69, 3.26 and 3.28 Å. Of the host's atoms, these have drawn apart: S–Zr from 2.56 to 3.60 Å and S–Zr from 2.56 to 3.63 Å. The sheet bends by 0.3 Å across the cell.", "Bader_charges_e": ["S -0.81", "Pt +0.13"], "one_electron_levels_in_the_gap_eV": {"HSE06": [], "r²SCAN+rVV10 with spin–orbit coupling": ["1.44 (×2): empty"]}, "charge_correction_eV": 1.81, "nearest_atoms": ["S 0.00 -0.41 1.80", "Pt 0.00 1.93 1.55", "S 2.31 1.74 1.59", "S -2.30 1.75 1.56", "S 0.00 4.35 1.11", "Zr 1.90 -0.27 0.07", "Zr -1.90 -0.27 0.05", "Zr 0.00 2.90 -0.96", "Zr 0.00 -3.90 -0.11", "S 1.76 -2.48 -1.24", "S -1.76 -2.49 -1.25", "S 0.00 0.51 -1.61", "S -1.78 -4.66 1.49", "S 1.78 -4.66 1.49", "S -3.73 -1.44 1.41", "S 3.73 -1.45 1.42"], "next_states_found": [{"higher_by_eV": {"HSE06": 0.44}, "net_spin_μB": 0, "structure": "One Pt lies 0.34 Å beyond the sheet's outer plane of atoms, with 3 S at 2.12 and 2.39 (×2) Å and 3 Zr at 2.85 (×2) and 3.43 Å. Of the host's atoms, these have drawn apart: S–Zr from 2.56 to 3.54 Å (×2). The sheet bends by 0.2 Å across the cell."}, {"higher_by_eV": {"HSE06": 0.52}, "net_spin_μB": 2, "structure": "One Pt lies 0.54 Å beyond the sheet's outer plane of atoms, in line with a site of S on the sheet's far side along the normal, with 3 S at 2.27 Å and 3 Zr at 2.99 Å."}]}, {"charge": 1, "method": "HSE06", "net_spin_μB": 1, "structure": "One Pt lies 0.54 Å beyond the sheet's outer plane of atoms, in line with a site of S on the sheet's far side along the normal, with 3 S at 2.26 and 2.33 (×2) Å and 3 Zr at 2.89 (×2) and 3.00 Å.", "largest_moments_μB": ["Pt 0.42", "S 0.12", "S 0.09", "S 0.09"], "Bader_charges_e": ["Pt -0.03"], "one_electron_levels_in_the_gap_eV": {"HSE06": ["0.13: up, filled, 80% on S, 12% on Pt, 8% on Zr", "0.17: down, filled, 77% on S, 15% on Pt, 8% on Zr", "0.97: down, empty, 48% on S, 35% on Pt, 17% on Zr"], "r²SCAN+rVV10 with spin–orbit coupling": ["0.09: filled", "0.14: filled", "0.18: filled", "0.40: empty"]}, "charge_correction_eV": 0.47, "nearest_atoms": ["Pt 0.00 0.00 2.03", "S -1.93 1.11 1.65", "S 2.05 1.01 1.57", "S 0.15 -2.28 1.58", "Zr 0.09 2.09 0.05", "Zr -1.77 -1.13 0.05", "Zr 1.96 -1.13 0.06", "S 0.09 -0.06 -1.37"]}, {"charge": 0, "method": "HSE06", "net_spin_μB": 0, "structure": "One Pt lies 0.53 Å beyond the sheet's outer plane of atoms, in line with a site of S on the sheet's far side along the normal, with 3 S at 2.33 Å and 3 Zr at 2.85 Å.", "Bader_charges_e": ["Pt -0.20"], "one_electron_levels_in_the_gap_eV": {"HSE06": ["0.20 (×2): filled, 70% on S, 19% on Pt, 10% on Zr"], "r²SCAN+rVV10 with spin–orbit coupling": ["0.17 (×2): filled", "0.22 (×2): filled"]}, "nearest_atoms": ["Pt 0.00 0.00 2.06", "S 1.98 1.14 1.61", "S -0.01 -2.29 1.61", "S -1.98 1.14 1.61", "Zr -0.01 2.12 0.16", "Zr 1.83 -1.06 0.15", "Zr -1.84 -1.06 0.15", "S -0.01 0.00 -1.32"], "next_states_found": [{"higher_by_eV": {"HSE06": 0.25}, "net_spin_μB": 0, "structure": "One Pt lies 0.41 Å beyond the sheet's outer plane of atoms, bridging two atoms, with 2 S at 2.25 and 2.31 Å and 3 Zr at 2.59, 2.87 and 3.19 Å. Of the host's atoms, these have drawn apart: S–Zr from 2.56 to 3.79 Å. The sheet bends by 0.2 Å across the cell."}]}, {"charge": -1, "method": "HSE06", "net_spin_μB": 1, "structure": "One Pt lies 0.48 Å beyond the sheet's outer plane of atoms, in line with a site of S on the sheet's far side along the normal, with 3 S at 2.33 Å and 3 Zr at 2.83 Å.", "largest_moments_μB": ["Zr 0.07", "Zr 0.07", "Zr 0.07", "Zr 0.05", "Zr 0.05", "Zr 0.05"], "Bader_charges_e": ["Pt -0.26"], "one_electron_levels_in_the_gap_eV": {"HSE06": ["0.19 (×2): up, filled, 71% on S, 18% on Pt, 11% on Zr", "1.84: up, filled, 57% on Zr, 38% on S, 5% on Pt", "0.21 (×2): down, filled, 70% on S, 19% on Pt, 11% on Zr"]}, "charge_correction_eV": 0.41, "nearest_atoms": ["Pt 0.00 0.00 2.04", "S 1.99 1.15 1.66", "S -0.01 -2.30 1.66", "S -1.99 1.15 1.66", "Zr 1.84 -1.06 0.18", "Zr 0.00 2.12 0.17", "Zr -1.84 -1.06 0.17", "S 0.00 0.00 -1.31"]}, {"charge": -2, "method": "HSE06", "net_spin_μB": 0, "structure": "One Pt lies 0.42 Å beyond the sheet's outer plane of atoms, in line with a site of S on the sheet's far side along the normal, with 3 S at 2.34 Å and 3 Zr at 2.78 Å. The sheet bends by 0.2 Å across the cell.", "Bader_charges_e": ["Pt -0.33"], "one_electron_levels_in_the_gap_eV": {"HSE06": ["0.21 (×2): filled, 70% on S, 19% on Pt, 12% on Zr", "1.86: filled, 56% on Zr, 38% on S, 6% on Pt"]}, "charge_correction_eV": 1.71, "nearest_atoms": ["Pt 0.00 0.00 1.99", "S 2.01 1.16 1.70", "S 0.00 -2.32 1.70", "S -2.01 1.16 1.70", "Zr 1.83 -1.06 0.19", "Zr 0.00 2.12 0.19", "Zr -1.83 -1.06 0.19", "S 0.00 0.00 -1.32"]}], "lowest_neutral_shapes_of_the_search": [{"method": "r²SCAN+rVV10, roughly, in the small cell", "above_the_lowest_eV": 0.0, "net_spin_μB": 0, "structure": "One Pt lies 0.50 Å beyond the sheet's outer plane of atoms, in line with a site of S on the sheet's far side along the normal, with 3 S at 2.32 Å and 3 Zr at 2.86 Å."}, {"method": "r²SCAN+rVV10, roughly, in the small cell", "above_the_lowest_eV": 0.29, "net_spin_μB": 0, "structure": "One Pt lies 0.39 Å beyond the sheet's outer plane of atoms, bridging two atoms, with 2 S at 2.25 and 2.30 Å and 3 Zr at 2.59, 2.87 and 3.11 Å. Of the host's atoms, these have drawn apart: S–Zr from 2.57 to 3.69 Å."}], "run_times": ["r²SCAN+rVV10 single point in our DFT code (36 atoms): 11 s on 4 vCPUs (AMD EPYC).", "r²SCAN+rVV10 rough relaxations of the search, up to eight in turn, in our DFT code, 18 runs (37 atoms): 28 to 1,381 s each on 4 vCPUs (AMD EPYC 9755).", "relaxations with a learned potential, and not DFT (37 atoms): 4 s on one shared H100.", "relaxations with the learned potential PET-MAD, and not DFT (37 atoms): 141 s on 16 vCPUs (AMD EPYC).", "r²SCAN+rVV10 single point in our DFT code, 5 runs (108 to 109 atoms): 44 to 169 s each on 16 vCPUs (AMD EPYC, AMD EPYC 9755, Intel Xeon 6975P-C).", "r²SCAN+rVV10 relaxation in our DFT code, 13 runs (109 atoms): 128 to 478 s each on 16 vCPUs (AMD EPYC 9755, Intel Xeon 6975P-C, Intel Xeon Platinum 8488C).", "HSE06 single point in our DFT code (108 atoms): 15 s on one H200.", "HSE06 relaxation in our DFT code, 10 runs (109 atoms): 13 to 42 s each on one H100.", "HSE06 search for a lower electronic state in our DFT code, 5 runs (109 atoms): 30 to 77 s each on one H100.", "r²SCAN+rVV10 search for a lower electronic state in our DFT code, 3 runs (109 atoms): 403 to 441 s each on 16 vCPUs (AMD EPYC 9755, Intel Xeon 6975P-C).", "screened hybrid single point in our DFT code (108 atoms): 37 s on one H200.", "screened hybrid single point with a search for a lower electronic state in our DFT code, 5 runs (109 atoms): 55 to 153 s each on one H100.", "rev-vdW-DF2 single point in our DFT code (108 atoms): 21 s on 16 vCPUs (AMD EPYC).", "rev-vdW-DF2 relaxation with a search for a lower electronic state in our DFT code, 5 runs (109 atoms): 85 to 312 s each on 16 vCPUs (AMD EPYC 9755, Intel Xeon 6975P-C).", "r²SCAN+rVV10 spin–orbit single point in our DFT code (108 atoms): 15 s on one H200.", "r²SCAN+rVV10 spin–orbit single point with a search for a lower electronic state in our DFT code, 3 runs (109 atoms): 24 to 37 s each on one H100."]}